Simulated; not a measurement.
{"formula": "Au4GeBi2", "space_group": "P2_1/m", "property": "Mössbauer parameters", "of": {"nucleus": "197Au"}, "method": {"name": "r²SCAN", "program": "dft", "known_error": "Those of linear gold(I) were 11 to 38% too small, and those of square-planar gold(III) up to 1.9 mm/s off, most of all where the measured one is near zero."}, "notes": ["Spin–orbit coupling is left out, which can move the gradients at and beside Au and Bi. In our tests it moved some heavy elements' by next to nothing, and Bi's in Bi₂Se₃ by over half.", "The line was fitted to shifts from −1.47 to +2.45 mm/s, so one outside that range may be further off."], "caution": "The crystal's structure or ground state is in some doubt; see the notes after the results.", "values": {"sites": {"Au1": {"isomer_shift_mm_per_s": null, "quadrupole_splitting_mm_per_s": -2.49, "Vzz_1e21_V_per_m2": -22.8, "asymmetry": 0.43, "Vzz_axis": "at 43° to its shortest bond (to Ge)"}, "Au2": {"isomer_shift_mm_per_s": null, "quadrupole_splitting_mm_per_s": 1.96, "Vzz_1e21_V_per_m2": 17.7, "asymmetry": 0.5, "Vzz_axis": "along b"}, "Au3": {"isomer_shift_mm_per_s": null, "quadrupole_splitting_mm_per_s": -2.17, "Vzz_1e21_V_per_m2": -19.1, "asymmetry": 0.66, "Vzz_axis": "towards a neighbouring Ge"}}}, "structure": {"cell": {"a": 7.147, "b": 6.674, "c": 6.88, "beta": 101.55}, "sites": [["Au", "2e", 0.0247, 0.25, 0.354], ["Au", "2e", 0.637, 0.25, 0.3841], ["Au", "4f", 0.2562, 0.5357, 0.9367], ["Ge", "2e", 0.3012, 0.25, 0.1751], ["Bi", "2e", 0.3688, 0.25, 0.6498], ["Bi", "2e", 0.8995, 0.25, 0.762]], "relaxed_in": "r²SCAN", "starting_structure": "a calculated one from the Alexandria database"}, "ground_state": {"method": "r²SCAN", "program": "dft", "energy_above_hull_meV_per_atom": 66, "magnetic_order": "none"}, "notes_on_the_results": {"notes": ["The parameters are for atoms at rest. Velocities are for the γ ray of 77.3 keV. The splitting has the sign of eQVzz, for the ground level's tabulated quadrupole moment Q of +547 mb (Stone, IAEA, INDC(NDS)-0833, 2021). A site's number counts its element's sites in the structure's order.", "At Au1 the isomer shift comes out as +2.98 mm/s.", "At Au2 the isomer shift comes out as +2.72 mm/s.", "At Au3 the isomer shift comes out as +2.87 mm/s.", "By Löwdin's projections in the DFT code, Au1's d orbitals hold 9.68 electrons, and dxy + dx²−y² − (dxz + dyz)/2 − dz² is +0.08, with z along the axis of Vzz; Au2's d orbitals hold 9.65 electrons, and dxy + dx²−y² − (dxz + dyz)/2 − dz² is −0.11, with z along the axis of Vzz; Au3's d orbitals hold 9.67 electrons, and dxy + dx²−y² − (dxz + dyz)/2 − dz² is +0.08, with z along the axis of Vzz. These counts move charge from anions to cations, so they compare only between sites with like neighbours, and to about 0.03 electron. A positive imbalance makes Vzz more positive, but uneven p orbitals, which aren't counted, often outweigh it.", "The isomer shift is against a source in Pt, from the density at the nucleus by a straight line that is fitted to the measured shifts of 12 sites. It misses those by nearly a fifth of their range, so the shift isn't given as a value.", "The remaining notes are on the crystal's structure and ground state.", "The crystal's relaxation moved far from the starting structure."]}, "run_times": {"this_property": ["r²SCAN single point with electric field gradients (14 atoms, 588 k-points): 62 s on 16 vCPUs (Intel Xeon).", "r²SCAN single point with electric field gradients on a coarser k-mesh as a check (14 atoms, 280 k-points): 79 s on 4 vCPUs (Intel Xeon).", "r²SCAN single point (14 atoms, 280 k-points): 55 s on 16 vCPUs (Intel Xeon).", "Together these used 36 vCPU-minutes."]}}